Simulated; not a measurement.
{"formula": "Sc2Pd3Al", "space_group": "P-3m1", "property": "optical response and colour of a metal", "method": {"name": "r²SCAN", "program": "dft", "known_error": "In our tests on 21 metals, its reflectance near 633 nm missed the measured one by 4 percentage points in the median, but by 19 to 28 in copper, TiN and AuAl₂, and in an earlier test by 38 in VN."}, "notes": ["The spectrum is that of independent particles, without local fields or spin–orbit coupling. The free electrons' damping isn't calculated, but taken as 0.1 eV. The transitions between bands are smeared by 0.1 eV, and their lifetimes, which would smooth peaks and dips, are left out.", "A reflectance is a flat surface's at normal incidence, and the colour is that of its mirror reflection in daylight. They and ε are means over polarisations. The film is free-standing and has that mean ε, and the sunlight is AM1.5G. The sphere is far smaller than the wavelength, and a value for a range is a mean over photon energy. The dip is the lowest clear local minimum from 390 to 750 nm, and its place is only rough.", "The lowest plasmon is taken as the first energy at which ε₁ rises through zero with an ε₂ under 2, or under 5 if that zero is sharp. The strongest peak of energy loss can lie far higher. Over 8 eV ε₁ often grazes zero, so the plasmon can be many eV wide, and another zero could have counted. Its energy hasn't been tested against measurement."], "values": {"unscreened_plasma_energy_of_free_electrons_eV": 4.58, "least_unscreened_plasma_energy_over_polarisations_eV": 4.45, "polarisation_of_plasmon_and_onset": "none, as they are those of the mean ε", "lowest_plasmon_eV": 12.3, "interband_onset_eV": null, "reflectance_percent": {"450 nm": 29, "550 nm": 36, "633 nm": 63, "650 nm": 66}, "permittivity_at_633_nm": {"ε1": -5.9, "ε2": 5.5}, "dip_in_reflectance": {"wavelength_nm": 410, "reflectance_percent": 27}, "interband_ε2": {"0.5 eV": 89, "0.75 eV": 46, "1 eV": 30, "1.25 eV": 16, "1.5 eV": 9.6, "2 eV": 5.0, "3 eV": 6.1, "5 eV": 11}, "plasmonic_quality_−ε1/ε2_at_633_nm": 1.1, "colour_CIELAB": {"L*": 70, "a*": 16, "b*": 16, "C*": 22}, "sunlight_absorbed_by_an_opaque_piece_percent": 37, "daylight_through_a_10_nm_film_percent": 57, "width_of_hyperbolic_range_eV": 0.0, "absorption_of_a_small_sphere_in_water_um2_per_um3": {"400 to 700 nm": 29, "700 to 1350 nm": 5.1}, "mean_interband_ε2_from_800_to_2500_nm": 33}, "structure": {"cell": {"a": 4.543, "c": 11.145}, "sites": [["Sc", "1a", 0, 0, 0], ["Sc", "1b", 0, 0, 0.5], ["Sc", "2d", "1/3", "2/3", 0.1767], ["Pd", "2c", 0, 0, 0.2563], ["Pd", "2d", "1/3", "2/3", 0.4223], ["Pd", "2d", "1/3", "2/3", 0.9092], ["Al", "2d", "1/3", "2/3", 0.6648]], "relaxed_in": "r²SCAN", "starting_structure": "a calculated one from the Alexandria database"}, "ground_state": {"method": "r²SCAN", "program": "dft", "energy_above_hull_meV_per_atom": 14, "magnetic_order": "none"}, "notes_on_the_results": {"notes": ["The free electrons' plasma energy is 4.58 eV (4.4 across c and 4.8 along c). The mean ε₁ first rises through zero at 2.32 eV, but with an ε₂ of 5.6 that is too damped to count as a plasmon. The lowest zero that is sharp, or has little loss, is the plasmon at 12.30 eV.", "Up to 8 eV, the mean ε₂ of the transitions between bands has a local peak of 12 at 5.0 eV. It is already over 1 at 0.3 eV, the lowest energy that is looked at, so no onset is given. A clear window, in which it stays under 1 just above the plasmon, is looked for only where the plasmon lies under 5 eV.", "At 633 nm, depending on the polarisation, it reflects 62% across c and 66% along c, a contrast of 4 points.", "Between 0.5 and 5 eV, a small sphere of it in water absorbs with its most prominent peak at 2.09 eV, where its cross-section for each volume is 43 μm² per μm³ and ε is −3.7 + 5.1i for the polarisation that absorbs most. The sphere's plasmon needs ε₁ near −3.5 and a small ε₂.", "From 2.31 eV to 2.39 eV, ε₁ is negative for one polarisation and positive for another. But to count as hyperbolic it has to be larger in size than ε₂ in both, and no such range is 0.05 eV wide. Within that stretch it comes nearest at 2.34 eV, where ε is 0.43 + 5.7i across c and −0.40 + 5.8i along c."]}, "run_times": {"this_property": ["r²SCAN single point with independent-particle optics (12 atoms, 400 k-points, 190 bands, k·p interpolation between the k-points): 2.8 min on 4 vCPUs (AMD EPYC)."]}}